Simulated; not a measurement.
{"formula": "YScO3", "space_group": "P6_3cm", "property": "point defect", "of": {"defect": "Zr on Sc's site"}, "method": {"name": "HSE06 supercell at one k-point, with the atoms held where r²SCAN left them after a search in PBEsol, and corrected for its size", "program": "VASP 6.6.1, with our DFT code for the band gap and the permittivities, and pydefect 0.10.1 for the correction"}, "notes": ["Charges from +1 to −1 were calculated, in a supercell of 90 atoms whose images lie 10.7 Å apart. There, at one mean-value k-point, away from Γ, VASP relaxed ten defect structures with PBEsol, and then, with r²SCAN, the best at each charge that the defect held. A relaxation stops, often at its first step in the second functional, once it is predicted to gain under 4 meV more in the first or 8 meV in the second, and that gain is counted. One that runs out of steps may have up to 50 meV left. The size correction (after Kumagai and Oba) uses a static permittivity of 13.2 to 19.0 by axis.", "Where Zr has a partly filled d or f shell, its levels are less sure, since its structures and spins come from semilocal functionals, and a hybrid too can misplace such a shell.", "Each charge's spin was chosen at a k-point that splits degenerate levels, and in PBEsol unless another came close there, so a higher one may be the true one. Only the nearest neighbours are listed, so longer bonds may be left out.", "The remaining notes are on the crystal's structure and ground state.", "The gap in r²SCAN is typically 20 to 30% too narrow, by our tests."], "caution": "Some of these results are doubtful; see the notes after them.", "values": {"host_band_gap_eV": 4.88, "stable_charges": [1, 0, -1], "transition_levels": [{"charges": "+1/0", "above_valence_band_eV": 4.17, "below_conduction_band_eV": 0.7}, {"charges": "0/-1", "above_valence_band_eV": 4.68, "below_conduction_band_eV": 0.19}]}, "structure": {"cell": {"a": 6.168, "c": 12.178}, "sites": [["Y", "2a", 0, 0, 0], ["Y", "4b", "1/3", "2/3", 0.0382], ["Sc", "6c", 0.3337, 0, 0.2726], ["O", "2a", 0, 0, 0.2979], ["O", "4b", "1/3", "2/3", 0.2532], ["O", "6c", 0.3081, 0, 0.105], ["O", "6c", 0.3588, 0, 0.4392]], "relaxed_in": "r²SCAN", "starting_structure": "a calculated one from the Materials Project"}, "ground_state": {"method": "r²SCAN", "program": "our DFT code", "energy_above_hull_meV_per_atom": 24, "magnetic_order": "none"}, "notes_on_the_results": {"notes": ["VASP then ran HSE06 on three of the defect's structures and on the perfect cell, with the atoms held. Those are the states that were stable in r²SCAN or might become so, with any other spin that lay lowest in PBEsol but that neither of the two could hold, and the hybrid hasn't tested any other charge. The valence-band top is the perfect cell's highest level, moved by r²SCAN's step from its k-point to the true top, and the gap of 4.9 eV is HSE06's by our DFT code.", "As the Fermi level rises through the gap, the defect's charge goes from +1 to 0, then −1. (+1/0) lies 4.17 eV above the valence-band top and 0.70 eV below the conduction-band bottom. (0/−1) lies 4.68 eV above the valence-band top and 0.19 eV below the conduction-band bottom.", "Counting from the valence-band top, the study from r²SCAN's energies, in the same gap, has (+1/0) at 4.04 eV; (0/−1) at 4.55 eV.", "At a charge of +1, it has 5 O at 2.04 Å, where Sc had 5 O at 2.03 to 2.08 Å. At a charge of 0, with one unpaired electron and 75% of the atoms' spin on one Zr and two Sc, it has 5 O at 2.04 to 2.13 Å, where Sc had 5 O at 2.03 to 2.08 Å. At a charge of −1, it has 5 O at 2.05 to 2.23 Å, where Sc had 5 O at 2.03 to 2.08 Å.", "In the study in r²SCAN, the last electron at a charge of −1 is bound hardly more deeply, if at all, than one that traps itself in the perfect crystal, which gains perhaps 0.29 eV with its self-interaction avoided. So it may belong or pass to the host, and that charge may not be stable. HSE06 often makes so wide a gap too narrow, by a few tenths of an eV or, in the widest, by over 2 eV, so levels may lie further from one edge or both than is given, and one just inside the true gap may be missed.", "The remaining notes are on the crystal's structure and ground state.", "Another structure of this formula, one from the Materials Project in space group Pnma, lies 9 meV per atom below the crystal."], "on_the_method": {"known_error": "Twenty donors' levels were 0.13 eV from measured ones on average, but the eight deeper than 0.1 eV were 0.3 off and the worst 1.2."}}, "run_times": {"this_property": ["Our DFT code, r²SCAN single point (30 atoms, 32 k-points): 16 s on 4 vCPUs (AMD EPYC).", "Our DFT code, HSE06 single point with band energies (30 atoms, 18 k-points, bands at 1 k-point): 80 s on 16 vCPUs (AMD EPYC).", "Our DFT code, r²SCAN single point with band energies (30 atoms, 75 k-points, bands at 4 k-points): 20 s on 4 vCPUs (AMD EPYC).", "Our DFT code, r²SCAN DFPT Γ-point phonons, permittivity and Born charges with their ground state (30 atoms, 32 k-points, further k-points of its own for the field's response): 98 s on 16 vCPUs (AMD EPYC).", "pydefect, finite-size charge corrections, 12 runs: 2 to 3 s each on 4 vCPUs, summing to 29 s.", "Its runs, timed or not, include those on the perfect crystal, and the semilocal search for the defect's structures."]}}